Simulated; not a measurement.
{"formula": "GaAlO3", "space_group": "Pna2_1", "property": "point defect", "of": {"defect": "O vacancy", "site": ["O", "4a", 0.1491, 0.8308, 0.8223]}, "method": {"name": "HSE06 supercell at one k-point, with the atoms held where r²SCAN left them after a search in PBEsol, and corrected for its size", "program": "VASP 6.6.1, with our DFT code for the band gap and the permittivities, and pydefect 0.10.1 for the correction", "known_error": "Seven anion vacancies' levels were 0.5 eV from measured ones on average."}, "notes": ["The remaining notes are on the crystal's structure and ground state.", "The gap in r²SCAN is typically 20 to 30% too narrow, by our tests."], "caution": "Some of these results are doubtful; see the notes after them.", "structure": {"cell": {"a": 4.94, "b": 8.513, "c": 9.063}, "sites": [["Ga", "4a", 0.1811, 0.1495, 0], ["Ga", "4a", 0.1848, 0.8421, 0.1862], ["Al", "4a", 0.1787, 0.4659, 0.2016], ["Al", "4a", 0.1888, 0.1576, 0.4093], ["O", "4a", 0.0175, 0.6793, 0.0592], ["O", "4a", 0.0301, 0.3359, 0.0597], ["O", "4a", 0.0372, 0.0126, 0.5605], ["O", "4a", 0.1491, 0.8308, 0.8223], ["O", "4a", 0.1511, 0.5073, 0.7909], ["O", "4a", 0.1685, 0.155, 0.7954]], "relaxed_in": "r²SCAN", "starting_structure": "a calculated one from the Materials Project"}, "values": {"host_band_gap_eV": 5.28, "stable_charges": [2, 1, 0], "further_charges_may_be_stable": true, "transition_levels": [{"charges": "+2/+1", "above_valence_band_eV": 4.11, "below_conduction_band_eV": 1.17}, {"charges": "+1/0", "above_valence_band_eV": 4.13, "below_conduction_band_eV": 1.15}]}, "ground_state": {"method": "r²SCAN", "program": "our DFT code", "energy_above_hull_meV_per_atom": 30, "magnetic_order": "none"}, "notes_on_the_results": {"notes": ["Charges from +2 to 0 were calculated, in a supercell of 80 atoms whose images lie 9.8 Å apart. There, at one mean-value k-point, away from Γ, VASP relaxed nine defect structures with PBEsol, and then, with r²SCAN, the best at each charge that the defect held. A relaxation stops, often at its first step in the second functional, once it is predicted to gain under 4 meV more in the first or 8 meV in the second, and that gain is counted. One that runs out of steps may have up to 50 meV left. The size correction (after Kumagai and Oba) uses a static permittivity of 13.6 to 15.5 by axis. Of three sites it is on the one that is lowest at a charge of +2, by 0.09 and 0.22 eV in PBEsol. Its other charges were started only there, and on another site its levels may differ. Of the six sites that O has, only three were calculated.", "VASP then ran HSE06 on three of the defect's structures and on the perfect cell, with the atoms held. Those are the states that were stable in r²SCAN or might become so, and the hybrid hasn't tested any other charge. The valence-band top is the perfect cell's highest level, moved by r²SCAN's step from its k-point to the true top, and the gap of 5.3 eV is HSE06's by our DFT code.", "As the Fermi level rises through the gap, the defect's charge goes from +2 to +1, then 0. (+2/+1) lies 4.11 eV above the valence-band top and 1.17 eV below the conduction-band bottom. (+1/0) lies 4.13 eV above the valence-band top and 1.15 eV below the conduction-band bottom. No negative state was found to be stable in the gap.", "Counting from the valence-band top, the study from r²SCAN's energies, in the same gap, has (+2/+1) at 4.07 eV; (+1/0) at 4.19 eV.", "At a charge of +2, its 3 nearest Al (at first 1.80 to 1.85 Å away) move by 0.3 to 0.5 Å outwards. At a charge of +1, with one unpaired electron and 39% of the atoms' spin on three Al and one O, its 3 nearest Al (at first 1.80 to 1.85 Å away) move about 0.2 Å outwards. At a charge of 0, its 3 nearest Al (at first 1.80 to 1.85 Å away) move by up to 0.3 Å inwards.", "No run was made at a negative charge, since the search stops where PBEsol shows no level of the defect's own for more electrons, so such a state isn't ruled out.", "The charge +1 is stable by only 0.01 eV, which is within this method's error, so it may not be stable at all. HSE06 often makes so wide a gap too narrow, by a few tenths of an eV or, in the widest, by over 2 eV, so levels may lie further from one edge or both than is given, and one just inside the true gap may be missed.", "Another form of this crystal is 3 meV per atom lower, so this one may be unstable to a distortion that this supercell can't hold."]}, "run_times": {"this_property": ["Our DFT code, r²SCAN single point (40 atoms, 24 k-points): 20 s on 4 vCPUs (AMD EPYC).", "Our DFT code, HSE06 single point with band energies (40 atoms, 16 k-points, bands at 1 k-point): 2.2 min on 16 vCPUs (AMD EPYC).", "Our DFT code, r²SCAN single point with band energies (40 atoms, 54 k-points, bands at 4 k-points): 14 s on 16 vCPUs (AMD EPYC).", "Our DFT code, r²SCAN DFPT Γ-point phonons, permittivity and Born charges with their ground state (40 atoms, 24 k-points, further k-points of its own for the field's response): 2.5 min on 16 vCPUs (AMD EPYC).", "pydefect, finite-size charge corrections, 10 runs: 2 to 3 s each on 4 vCPUs (AMD EPYC), summing to 23 s.", "Its runs, timed or not, include those on the perfect crystal, and the semilocal search for the defect's structures."]}}